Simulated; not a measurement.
{"formula": "C24H32Cl2N8O2Pt", "space_group": "P-1", "property": "effective masses", "method": {"name": "r²SCAN+rVV10 without spin–orbit coupling or phonons, as the bare bands' conductivity masses, averaged over each edge's carriers at 300 K", "program": "The DFT code and BoltzTraP2 26.3.1"}, "notes": ["A carrier's mass is the harmonic mean over directions.", "The distance to the next band is the least at one k-point, among the states within 0.1 eV of the edge.", "A density-of-states mass gives the effective density of states at 300 K, and can lie under the conductivity mass where a band isn't parabolic.", "Spin–orbit coupling on its heavy atoms can change the masses markedly.", "Values are capped at 50 mₑ. A heavier mass is only rough, and the interpolation's noise can make it far too light.", "Coordinates of k are in the reciprocal axes of the conventional cell.", "The remaining notes are on the crystal's structure and ground state.", "In a crystal of molecules, the gap in r²SCAN+rVV10 was typically 35 to 45% narrower than by G₀W₀ in our tests.", "With spin–orbit coupling a gap in r²SCAN+rVV10 is usually too narrow, so it needn't be nearer the real one than the gap without."], "caution": "Some of these results are doubtful; see the notes after them.", "values": {"electron_mass_mₑ": 3.8, "electron_masses_by_direction_mₑ": {"at 15° from b": 2.0, "at 20° from [111]": 4.3, "along [10−1]": 14}, "electron_density_of_states_mass_mₑ": 3.5, "effective_density_of_conduction_states_at_300_K_per_cm3": 1.7e+20, "conduction_bottom_at": "zone-boundary point k = (0.5, 0, −0.5)", "distance_to_the_next_conduction_band_eV": 0.28, "hole_mass_mₑ": 16, "hole_masses_by_direction_mₑ": {"at 12° from [101]": 8.0, "at 5° from b": 20, "at 18° from [10−1]": "over 50"}, "hole_density_of_states_mass_mₑ": 8.3, "effective_density_of_valence_states_at_300_K_per_cm3": 6e+20, "valence_top_at": "zone-boundary point k = (0, 0, 0.5)", "distance_to_the_next_valence_band_eV": 0.04}, "structure": {"cell": {"a": 7.989, "b": 8.459, "c": 10.524, "alpha": 96.96, "beta": 103.78, "gamma": 99.81}, "sites": [["N", "2i", 0.1513, 0.864, 0.099], ["N", "2i", 0.299, 0.261, 0.3229], ["N", "2i", 0.3415, 0.7169, 0.2635], ["N", "2i", 0.3512, 0.3119, 0.4524], ["H", "2i", 0.0056, 0.9483, 0.6601], ["H", "2i", 0.046, 0.4283, 0.1363], ["H", "2i", 0.0772, 0.3093, 0.4998], ["H", "2i", 0.0703, 0.5322, 0.7424], ["H", "2i", 0.1206, 0.4571, 0.8936], ["H", "2i", 0.153, 0.5771, 0.4202], ["H", "2i", 0.1688, 0.8718, 0.1988], ["H", "2i", 0.1831, 0.8181, 0.86], ["H", "2i", 0.1946, 0.3021, 0.2744], ["H", "2i", 0.3179, 0.0905, 0.7415], ["H", "2i", 0.3492, 0.704, 0.8981], ["H", "2i", 0.328, 0.3499, 0.7645], ["H", "2i", 0.3392, 0.4861, 0.6495], ["H", "2i", 0.382, 0.2299, 0.2689], ["H", "2i", 0.4982, 0.5229, 0.8073], ["H", "2i", 0.4562, 0.0131, 0.348], ["Pt", "1a", 0, 0, 0], ["C", "2i", 0.0596, 0.7536, 0.5346], ["C", "2i", 0.0825, 0.5597, 0.8486], ["C", "2i", 0.1059, 0.8992, 0.6243], ["C", "2i", 0.188, 0.6907, 0.4892], ["C", "2i", 0.2194, 0.7177, 0.9086], ["C", "2i", 0.2319, 0.7621, 0.0517], ["C", "2i", 0.2809, 0.9803, 0.6685], ["C", "2i", 0.3642, 0.7733, 0.5305], ["C", "2i", 0.4092, 0.9186, 0.6211], ["C", "2i", 0.4167, 0.4304, 0.7241], ["C", "2i", 0.4682, 0.6621, 0.3338], ["C", "2i", 0.4977, 0.7061, 0.4772], ["O", "2i", 0.3331, 0.6783, 0.1262], ["Cl", "2i", 0.2495, 0.1861, 1.001]], "relaxed_in": "r²SCAN+rVV10", "starting_structure": "a measured one from the Crystallography Open Database"}, "ground_state": {"method": "r²SCAN+rVV10", "program": "dft", "energy_above_hull_meV_per_atom": 264, "magnetic_order": "none"}, "notes_on_the_results": {"notes": ["Holes, whose edge lies at the zone-boundary point k = (0, 0, 0.5): 7.99 mₑ at 12° from [101], 20.2 at 5° from b and 64 at 18° from [10−1], with a harmonic mean of 15.8. Their density-of-states mass, with all bands and valleys, is 8.30 mₑ. At the edge's own wavevector, the next band lies 0.19 eV lower. Among the states within 0.1 eV of the edge, that vertical distance falls to about 0.04 eV.", "HSE06 puts the valence top at zone-boundary point k = (−0.5, 0.5, 0.5), so the holes' masses may differ from these."], "on_the_method": {"known_error": "We have no test on crystals of molecules or on bands as narrow as its electrons' and holes', whose masses depend strongly on the functional, and whose real carriers often hop as small polarons."}}, "run_times": {"this_property": ["r²SCAN+rVV10 single point with band energies, 5 runs (69 atoms, 18 k-points): from 25 s (bands at 42 k-points) to 97 s (bands at 292 k-points) on 16 vCPUs (Intel Xeon), summing to 4.8 min.", "BoltzTraP2, band interpolation and Boltzmann transport (69 atoms, 6 bands, 567 irreducible k-points): 6 s on 4 vCPUs (AMD EPYC).", "Together these used 78 vCPU-minutes."]}}